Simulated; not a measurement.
{"series": "The resistivity of foreign atoms on the Ni site 4c (number 1) of Ni2Si", "what_changes": "the foreign element", "about": "These values are gathered from the members' own records, and the series may have further members that aren't given here. A pair of members is compared in the methods that have both. The methods disagree on it if two put it in opposite orders, each by more than any stated margin, and it's otherwise too close to tell if one is within that margin. Signs are counted likewise. A percentage is null where the mean size is within the margin. Agreement between methods doesn't show that they're right.", "quantities": [{"quantity": "the added resistivity in the dilute limit, in µΩ·cm per at.%, as a mean over directions", "methods_and_checks": ["The cold residual resistivity of a lone relaxed defect, by plane-wave PAW DFT, with no spin–orbit coupling. This method passed its lab check on elemental metals. The main method differed from the measured residual resistivities of 67 solutes and vacancies, in 12 elemental metals, by 30% on average, where our limit for passing is 35%. The 6 vacancies were off by a factor of 1.6 on average (5 too high), and the 12 solutes in cobalt by a factor of 1.6 on average (11 too low). The worst was a magnetic solute, too low by a factor of 4.9 in r²SCAN, but within a quarter in three other functionals. The main method differed from 6 less certain values, among them Ru's only two, by a factor of 2.3 on average. We found no measurement for Rh, Ir or a compound."], "members": [{"member": "H bound to a vacancy on the Ni site 4c (number 1)", "r²SCAN": 11.5, "PBEsol": 11.2, "RPBE": 11.3, "LAK": 12.0}, {"member": "B bound to a vacancy on the Ni site 4c (number 1)", "r²SCAN": 21.3, "PBEsol": 21.3, "RPBE": 21.4, "LAK": 21.9}, {"member": "C bound to a vacancy on the Ni site 4c (number 1)", "r²SCAN": 24.6, "PBEsol": 24.7, "RPBE": 24.9, "LAK": 25.2}, {"member": "O bound to a vacancy on the Ni site 4c (number 1)", "r²SCAN": 27.1, "PBEsol": 26.8, "RPBE": 27.2, "LAK": 27.9}, {"member": "F bound to a vacancy on the Ni site 4c (number 1)", "r²SCAN": 20.9, "PBEsol": 20.7, "RPBE": 20.5, "LAK": 21.4}, {"member": "Al", "r²SCAN": 14.5, "PBEsol": 14.5, "RPBE": 14.3, "LAK": 14.9}, {"member": "P", "note": "In r²SCAN it's only metastable, since the same atoms are 0.49 eV lower as a pair: P on one of Si's sites, near Si on the Ni site 4c (number 1).", "r²SCAN": 28.2, "PBEsol": 28.3, "RPBE": 28.5, "LAK": 28.8}, {"member": "Cl", "r²SCAN": 33.8, "PBEsol": 34.4, "RPBE": 35.0, "LAK": 34.1}, {"member": "Ti", "r²SCAN": 42.0, "PBEsol": 42.6, "RPBE": 42.3, "LAK": 42.3}, {"member": "Co", "note": "Its final runs have a smearing of 0.03 eV, in place of our usual 0.1, unless this note says otherwise.", "r²SCAN": 5.26, "PBEsol": 4.92, "RPBE": 5.1, "LAK": 5.69}, {"member": "Cu", "r²SCAN": 3.17, "PBEsol": 3.07, "RPBE": 3.1, "LAK": 3.43}, {"member": "Ge", "r²SCAN": 20.5, "PBEsol": 20.6, "RPBE": 20.7, "LAK": 21.2}, {"member": "W", "r²SCAN": 34.0, "PBEsol": 34.2, "RPBE": 34.5, "LAK": 34.1}, {"member": "Pt", "r²SCAN": 4.51, "PBEsol": 4.42, "RPBE": 4.28, "LAK": 4.73}], "agreement": {"margin": 0.1, "all methods": {"on_each_member's_sign": {"agree": 14, "disagree": 0}, "on_each_pair's_order": {"agree": 89, "disagree": 2}}, "PBEsol against r²SCAN": {"on_each_member's_sign": {"agree": 14, "disagree": 0}, "on_each_pair's_order": {"agree": 89, "disagree": 1, "too_close_to_tell": 1}, "mean_difference": 0.0264, "mean_absolute_difference_as_percent_of_the_mean_size": 1.0, "mean_absolute_difference_in_changes_between_members_as_percent_of_their_mean_size": 2.4}, "RPBE against r²SCAN": {"on_each_member's_sign": {"agree": 14, "disagree": 0}, "on_each_pair's_order": {"agree": 89, "disagree": 2}, "mean_difference": 0.124, "mean_absolute_difference_as_percent_of_the_mean_size": 1.5, "mean_absolute_difference_in_changes_between_members_as_percent_of_their_mean_size": 3.1}, "LAK against r²SCAN": {"on_each_member's_sign": {"agree": 14, "disagree": 0}, "on_each_pair's_order": {"agree": 90, "disagree": 0, "too_close_to_tell": 1}, "mean_difference": 0.451, "mean_absolute_difference_as_percent_of_the_mean_size": 2.2, "mean_absolute_difference_in_changes_between_members_as_percent_of_their_mean_size": 1.7}}}]}